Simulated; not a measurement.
{"formula": "Bi2Te3", "space_group": "R-3m", "property": "the elastic constants, and the bulk, shear and Young's moduli", "method": {"name": "small strains, starting from the crystal as relaxed in RPBE", "program": "our DFT code", "run_in": "RPBE", "as_run": ["Our DFT code strained the relaxed crystal, in RPBE."], "by_quantity": ["elastic constant C₁₁, elastic constant C₁₂, elastic constant C₁₃, elastic constant C₃₃, elastic constant C₄₄, elastic constant C₆₆: RPBE; from a calculation that gave no moduli"], "in_general": "The cell is strained slightly along each independent direction, its atoms are relaxed, and the elastic constants are read from the stresses, in the ground state's own method and magnetic order. The moduli are Hill's means for a dense polycrystal at 0 K. They say how a perfect crystal gives at first, and nothing of when it yields or breaks. Our DFT code, VASP or ABINIT gives the forces and stresses, and our own scripts fit the constants to them. Outside our DFT code they also relax the atoms, and they correct VASP's stress for its cutoff."}, "notes": ["Our DFT code strained the relaxed crystal, in RPBE."], "caution": "Some of these results are doubtful; see the notes after them.", "structure": {"cell": {"a": 4.486, "c": 39.211}, "sites": [["Bi", "6c", 0, 0, 0.3864], ["Te", "3a", 0, 0, 0], ["Te", "6c", 0, 0, 0.2365]], "relaxed_in": "RPBE", "starting_structure": "a measured one from the Crystallography Open Database"}, "values": {"bulk_modulus_in_GPa": null, "shear_modulus_in_GPa": null, "Young's_modulus_in_GPa": null}, "notes_on_the_results": {"notes": ["Elastic constants in GPa (atoms relaxed under strains of about 1%, x along a and y in the plane of a and b): C₁₁ = 39.6, C₁₂ = 9.0, C₁₃ = 0.4, C₃₃ = 1.4, C₄₄ = 0.0, C₁₄ = −0.1.", "Hill's mean would give a bulk modulus of 6.3 GPa and a shear modulus of 3.9 GPa. Those may be far off, and don't count as results, since the strain ε₄ costs too little to tell whether the crystal is mechanically stable."], "on_the_method": {"caveats": ["Its layers, chains or molecules are all but unbound in this functional, so its volume probably depends on where the relaxation stopped."]}}, "run_times": {"this_calculation": ["Our DFT code, RPBE relaxation in a fixed cell for the elastic constants, 4 runs (5 atoms, 338 k-points): from 16 s (3 steps) to 18 s (4 steps) on 16 vCPUs (Intel Xeon), summing to 68 s.", "Our DFT code, RPBE relaxation in a fixed cell for the elastic constants (5 atoms, 338 k-points, 1 step): 10 s on 4 vCPUs (Intel Xeon).", "Our DFT code, RPBE single point for the elastic constants (5 atoms, 338 k-points): 6 s on 4 vCPUs (Intel Xeon).", "Together these used 19 vCPU-minutes."]}}